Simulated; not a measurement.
{"formula": "SrIr2B2", "space_group": "Fddd", "property": "Bader charges", "method": {"name": "r²SCAN, with Bader's analysis of the density", "program": "our DFT code", "known_error": "In our tests on over 100 crystals, our DFT code's and VASP's mean charges of an element differed by 0.01 e in the median, and by about 0.3 e at most, in perchlorates, where our DFT code's match a calculation with all the electrons."}, "notes": ["A Bader charge is not an oxidation state: in a salt it's usually smaller, and in an alloy it also counts how the atoms share the space.", "Our own script averages the atoms' charges, and gives any maximum of the density on a bond between two like atoms of a non-metal or metalloid to those atoms.", "Electrons between the atoms, as in an electride, count as an atom's unless the density has a maximum there.", "The values leave out spin–orbit coupling."], "structure": {"origin_choice": 2, "cell": {"a": 6.064, "b": 9.419, "c": 10.707}, "sites": [["Sr", "8a", 0.125, 0.125, 0.125], ["Ir", "16g", 0.125, 0.125, 0.4941], ["B", "16f", 0.125, 0.4511, 0.125]], "relaxed_in": "r²SCAN", "starting_structure": "a measured one from the Crystallography Open Database"}, "values": {"mean_charges_e": {"Sr": 1.43, "Ir": -0.79, "B": 0.07}, "mean_basin_volumes_Å3": {"Sr": 16.8, "Ir": 20.8, "B": 9.1}}, "ground_state": {"method": "r²SCAN", "program": "our DFT code", "energy_above_hull_meV_per_atom": 0, "magnetic_order": "none"}, "run_times": {"this_property": ["Our DFT code, r²SCAN single point with Bader charges (10 atoms, 576 k-points): 43 s on 4 vCPUs (AMD EPYC)."]}}